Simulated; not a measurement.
{"formula": "TiSnO4", "space_group": "I4_1md", "property": "vacancy", "of": {"defect": "Ti vacancy", "charge": 0}, "method": {"name": "r²SCAN supercell, relaxed in a fixed cell", "program": "dft", "known_error": "In 25 pure metals the vacancy's energy was 0.3 eV from the measured one on average and up to 1.1 eV off, and five vacancies other than O's in compounds with a gap were 0.2 to 1.1 eV too low; no alloy or metallic compound was checked, and of magnetic compounds only two oxides, whose O vacancies were 0.3 and 0.9 eV too high."}, "notes": ["Those differ slightly, which adds to the error of any difference between the runs, and can by itself fail a check.", "It is in a supercell of 96 atoms that repeats every 11.2 Å.", "In the compound the chemical potential of Ti is at most its element's, and wherever it is lower, the vacancy costs less by as much.", "Only the neutral defect was calculated, though in a crystal with a gap a charged one may cost less.", "The values leave out spin–orbit coupling.", "The remaining notes are on the crystal's structure and ground state.", "The gap in r²SCAN is typically 20 to 30% too narrow, by our tests."], "caution": "Some of these results are doubtful; see the notes after them.", "values": {"formation_energy_with_its_atom_put_in_its_element_eV": 14.98, "the_same_with_no_atom_moved_eV": 17.48, "element_as": "ω-Ti (space group P6/mmm, lower in r²SCAN than its usual form)", "change_of_net_moment_muB": 2.0}, "structure": {"cell": {"a": 6.618, "c": 6.177}, "sites": [["Ti", "4a", 0, 0, 0], ["Sn", "4a", 0, 0, 0.4978], ["O", "8b", 0, 0.1932, 0.7589], ["O", "8b", 0, 0.1965, 0.2363]], "relaxed_in": "r²SCAN", "starting_structure": "a calculated one from the Alexandria database"}, "ground_state": {"method": "r²SCAN", "program": "dft", "energy_above_hull_meV_per_atom": 49, "magnetic_order": "none"}, "notes_on_the_results": {"notes": ["Relaxing moves the nearest atoms: 6 O by between 0.90 Å inwards and 0.29 Å outwards. That counts only the distance from the site, and the whole move is up to 1.40 Å. The distances that shorten by 0.4 Å or more, to under 3.6 Å, are 1 O–O from 2.76 to 1.23 Å, 1 O–Sn from 3.62 to 2.97 Å, 1 O–Ti from 4.20 to 3.43 Å, 1 O–Sn from 4.14 to 3.22 Å, 1 O–O from 3.39 to 2.80 Å, 1 O–O from 4.02 to 2.98 Å and 1 more, which may include new bonds.", "The crystal's gap in r²SCAN is 2.20 eV, and the vacancy leaves 2.0 empty states in it, about 1.0 eV above the valence band.", "Many real oxides, nitrides and halides trap a hole on one or two anions beside a cation's vacancy, and a functional without exact exchange tends to spread it. So such a vacancy's empty levels may lie much deeper in the gap, and nothing here shows that it is a shallow acceptor.", "A learned potential (PET-OMat) gave DFT its first guess. It also pushed the atoms around this vacancy to look for other minima, and the lowest that it reached in that way led DFT to a higher form. Six further starting structures for DFT had a new bond or two between the vacancy's anions. Those gave no clearly lower form. The lowest form with a new pair of O that had no moment was also relaxed with spin started on those atoms. As that spin died, it was relaxed again with its net moment held at first. That gave the lowest form. Such a search can miss a still lower form. Also relaxed: the same site from a starting structure with bonded anions, 0.30 eV higher (its largest move is O's 1.60 Å, its shortest new contact is O–O at 1.45 Å and its highest filled level lies about 0.5 eV above the valence band); the same site from a pushed guess, 0.54 eV higher (its largest move is O's 1.40 Å and its shortest new contact is O–O at 1.29 Å); the same site from a starting structure with bonded anions, 0.96 eV higher (its largest move is O's 0.85 Å and its shortest new contact is O–O at 1.23 Å); the same site from a starting structure with bonded anions, 1.01 eV higher; the same site from the undistorted crystal, 1.24 eV higher; the same site from a starting structure with bonded anions, 1.77 eV higher. Part of that comparison is only on the relaxation's coarser k-points.", "The remaining notes are on the crystal's structure and ground state.", "Another structure of this formula, one from the Materials Project in space group Cmmm, lies 24 meV per atom below the crystal."]}, "run_times": {"this_property": ["The learned potential PET-OMat, relaxations of a supercell with a vacancy (95 atoms, 1 defect position): 90 s on 16 vCPUs (AMD EPYC).", "r²SCAN relaxation in a fixed cell, 17 runs (95 atoms, 4 k-points): from 37 s (spin-polarised, 2 steps) to 5.0 min (spin-polarised, 15 steps) on 16 vCPUs, summing to 29 min.", "r²SCAN relaxation in a fixed cell (96 atoms, 4 k-points, 6 steps): 3.4 min on 4 vCPUs (Intel Xeon).", "r²SCAN single point, 19 runs (95 atoms): from 30 s (4 k-points, spin-polarised) to 6.3 min (3×3×3 k-mesh, spin-polarised) on 16 vCPUs, summing to 20 min.", "r²SCAN single point, 7 runs: from 10 s (12 atoms, 32 k-points) to 12 min (96 atoms, 3×3×3 k-mesh) on 4 vCPUs, summing to 26 min.", "r²SCAN single point, 5 runs (95 atoms, 4 k-points, spin-polarised): 2.1 to 3.0 min each on 16 vCPUs (AMD EPYC), summing to 13 min.", "r²SCAN single point (95 atoms, 4 k-points, spin-polarised): 6.3 min on 4 vCPUs (Intel Xeon).", "Together these used 19 vCPU-hours.", "Its runs, timed or not, include those on the perfect crystal, but not any shared ones behind its element's energy."]}}